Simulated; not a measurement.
{"formula": "C17H16O3", "space_group": "P2_1", "property": "refractive index and optical absorption", "method": {"name": "r²SCAN+rVV10 by independent particles, moved to HSE06's gap, without excitons, local fields, phonons or spin–orbit coupling", "program": "dft", "known_error": "In our tests on three crystals of molecules or rare-gas atoms the refractive index was 6 to 9% too high, partly because their relaxed cells are denser than the measured ones."}, "notes": ["Local fields, which are strong in a molecule or a molecular ion, would lower the index most along its bonds, and can halve the birefringence, though they hardly changed a carbonate's.", "The onsets rest on HSE06's gap, which is too narrow in such crystals, and leave out excitons, which lower a real edge and so take back much of that error, or reverse it. In our two tests, that gap lay 0.3 and 0.4 eV above the measured edge of absorption.", "Coordinates of k are in the reciprocal axes of the conventional cell.", "The remaining notes are on the crystal's structure and ground state.", "In a crystal of molecules, the gap in r²SCAN+rVV10 was typically 35 to 45% narrower than by G₀W₀ in our tests."], "values": {"refractive_index_at_long_wavelengths": 1.87, "electronic_permittivity": 3.51, "refractive_index_at_589_nm": 2.0, "refractive_index_at_589_nm_by_polarisation": {"nearly perpendicular to the bc plane": 1.67, "along b": 1.92, "at 6° from c": 2.36}, "birefringence_at_long_wavelengths": 0.517, "birefringence_at_589_nm": 0.693, "abbe_number": 6.9, "onset_of_direct_absorption_at_1_per_μm_eV": 3.15, "onset_above_band_gap_eV": 0.06, "onset_of_direct_absorption_at_10_per_μm_eV": 3.16, "direct_absorption_at_589_nm_per_μm": 0, "efficiency_of_an_ideal_solar_cell_0.5_μm_thick_by_direct_absorption_percent": 3.1}, "structure": {"cell": {"a": 7.557, "b": 5.487, "c": 15.645, "beta": 91.38}, "sites": [["C", "2a", 0.1166, 0, 0.0945], ["C", "2a", 0.1416, 0.4121, 0.5491], ["C", "2a", 0.1554, 0.9582, 0.0095], ["C", "2a", 0.17, 0.8374, 0.1579], ["C", "2a", 0.1809, 0.0064, 0.7327], ["C", "2a", 0.1913, 0.2101, 0.5986], ["C", "2a", 0.1922, 0.4278, 0.4652], ["C", "2a", 0.251, 0.7506, 0.987], ["C", "2a", 0.2649, 0.628, 0.1361], ["C", "2a", 0.2867, 0.4488, 0.2829], ["C", "2a", 0.2934, 0.2431, 0.428], ["C", "2a", 0.2938, 0.025, 0.5632], ["C", "2a", 0.3057, 0.5861, 0.0501], ["C", "2a", 0.3235, 0.4498, 0.1992], ["C", "2a", 0.3435, 0.0437, 0.4789], ["C", "2a", 0.3516, 0.2498, 0.3385], ["C", "2a", 0.3621, 0.5011, 0.8763], ["H", "2a", 0.0432, 0.1618, 0.1114], ["H", "2a", 0.062, 0.554, 0.5773], ["H", "2a", 0.1102, 0.0828, 0.9598], ["H", "2a", 0.1174, 0.0388, 0.7933], ["H", "2a", 0.1398, 0.8747, 0.2239], ["H", "2a", 0.134, 0.8336, 0.7056], ["H", "2a", 0.1528, 0.588, 0.4293], ["H", "2a", 0.2063, 0.5914, 0.3097], ["H", "2a", 0.2807, 0.3454, 0.8941], ["H", "2a", 0.3244, -0.0003, 0.7425], ["H", "2a", 0.3327, 0.8667, 0.6004], ["H", "2a", 0.3791, 0.4235, 0.0342], ["H", "2a", 0.3729, 0.5117, 0.8072], ["H", "2a", 0.4025, 0.2999, 0.1758], ["H", "2a", 0.4233, 0.902, 0.4507], ["H", "2a", 0.4942, 0.4809, 0.9054], ["O", "2a", 0.1309, 0.207, 0.6791], ["O", "2a", 0.2823, 0.724, 0.9025], ["O", "2a", 0.4515, 0.0911, 0.3113]], "relaxed_in": "r²SCAN+rVV10", "starting_structure": "a measured one from the Crystallography Open Database"}, "ground_state": {"method": "r²SCAN+rVV10", "program": "dft", "energy_above_hull_meV_per_atom": 211, "magnetic_order": "none"}, "notes_on_the_results": {"notes": ["Every transition is moved up by 0.73 eV, which makes the least direct gap 3.15 eV, as in HSE06. The band gap in HSE06 is 3.09 eV, and without phonons nothing is absorbed between the two.", "The transition across r²SCAN+rVV10's least direct gap, at the zone-boundary point k = (0, 0, 0.5), is allowed: its Kane energy 2|p|²/m is 1.45 eV, as a mean over polarisations. That is summed over the 2 transitions within about 0.03 eV of the lowest.", "Some polarisation reaches 1 per μm at 3.15 eV, and at 3.23 eV all of them do, a spread of 0.09 eV. The first polarisation lies nearly perpendicular to the ab plane and the last along a, 88° apart.", "Up to 10 eV, the mean ε₂, smoothed by 0.1 eV, has 5 peaks, of which the lowest in energy and the most prominent are 6.6 at 3.4 eV, 2.6 at 4.0 eV, 3.1 at 5.6 eV and 2.3 at 6.3 eV.", "Sunlight (AM1.5G) offers 1.4 mA/cm² above the band gap of 3.09 eV, of which a film 500 nm thick on a mirror, with no reflection at its front, absorbs 1.2 by direct transitions. With only the radiative loss of a perfect absorber with that gap, a film's efficiency would be 3.1%."]}, "run_times": {"this_property": ["HSE06 single point with band energies (72 atoms, 18 k-points, bands at 7 k-points): 80 s on 32 vCPUs (Intel Xeon).", "r²SCAN+rVV10 single point with independent-particle optics (72 atoms, 30 k-points, 266 bands, k·p interpolation between the k-points): 74 s on 16 vCPUs (Intel Xeon).", "r²SCAN+rVV10 single point with independent-particle optics (72 atoms, 30 k-points, 1 k-point for the optics, 91 empty bands): 71 s on 16 vCPUs (Intel Xeon).", "Together these used 81 vCPU-minutes."]}}